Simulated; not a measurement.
{"formula": "Ba4MgIr3O12", "space_group": "R-3m", "property": "band gap", "method": {"name": "HSE06, without phonons or spin–orbit coupling", "program": "dft", "known_error": "In our one test on a magnet of a 4d or 5d metal HSE06's gap was about 2 eV wider than the measured one, and in 44 magnetic insulators of 3d metals it missed by 0.7 eV on average."}, "notes": ["HSE06 with spin–orbit coupling isn't set up here for magnets.", "Spin–orbit coupling, which is left out, may change this gap.", "An atomic sphere holds only a third to three quarters of a 4d or 5d ion's spin.", "Coordinates of k are in the reciprocal axes of the conventional cell.", "The remaining notes are on the crystal's structure and ground state.", "Without a U, r²SCAN can turn an insulating oxide or halide with moments into a metal.", "The magnetic orders were compared without spin–orbit coupling, which is strong on Ir, and can change which is lowest.", "r²SCAN can give a metal moments that are too large, or that the real one lacks, and can choose the wrong order."], "caution": "Some of these results are doubtful; see the notes after them.", "values": {"band_gap_eV": 0.53, "gap_type": "indirect", "least_direct_gap_eV": 0.8, "least_direct_gap_at": "zone-boundary point k = (0.5, 0, 0.5)", "band_gap_with_spin_orbit_eV": null, "sizes_of_the_largest_moments_within_atomic_spheres_μB": {"Ir": 0.92, "O": 0.19}}, "structure": {"cell": {"a": 5.772, "c": 28.816}, "sites": [["Ba", "6c", 0, 0, 0.1242], ["Ba", "6c", 0, 0, 0.2905], ["Mg", "3a", 0, 0, 0], ["Ir", "3b", 0, 0, 0.5], ["Ir", "6c", 0, 0, 0.4111], ["O", "18h", 0.1569, 0.8431, 0.4559], ["O", "18h", 0.1617, 0.8383, 0.6257]], "relaxed_in": "r²SCAN", "starting_structure": "a guess, made by putting other elements into another crystal's structure, and relaxing or resizing it with learned potentials"}, "ground_state": {"method": "r²SCAN", "program": "dft", "energy_above_hull_meV_per_atom": 0, "band_gap_eV": 0.0, "band_gap_with_spin_orbit_eV": 0.0, "magnetic_order": "antiferromagnetic"}, "notes_on_the_results": {"notes": ["HSE06's state is the lower of two that were found with the d or f orbitals filled differently, by 11 meV per atom.", "HSE06's run for the gap ends with other moments than the ground state's: the net moment per formula unit goes from 0.00 to 1.00 μB.", "HSE06 can hold up moments and open a false gap in a compound of a 4d or 5d metal that is really a metal, as many ruthenates and molybdates are.", "The structure was relaxed as a metal's, since r²SCAN leaves it no gap.", "The remaining notes are on the crystal's structure and ground state.", "The Ir ions lie on a symmetry axis and, by a rough count from the net moment, may have their d level partly filled. Uniform strains that split it led to no clearly lower state, but no run started from a Jahn–Teller distortion that alternates from ion to ion. So r²SCAN could have missed a gap that needs such a distortion, or an order of the orbitals or charges."]}, "run_times": {"this_property": ["HSE06 single point with band energies (20 atoms, 64 k-points, bands at 5 k-points, spin-polarised): 20 min on 16 vCPUs (AMD EPYC).", "PBEsol+U single point (20 atoms, 16 k-points, spin-polarised): 14 s on 4 vCPUs (AMD EPYC).", "PBEsol+U search for the lowest filling of the orbitals (20 atoms, 16 k-points, spin-polarised, light settings): 4.2 min on 4 vCPUs (AMD EPYC).", "PBEsol+U single point, 3 runs (20 atoms, 16 k-points, spin-polarised): 15 to 24 s each on 4 vCPUs (AMD EPYC), summing to 60 s.", "HSE06 single point with band energies, 2 runs (20 atoms, 64 k-points, spin-polarised): 5.4 min (bands at 5 k-points) and 5.5 min (bands at 9 k-points) on 32 vCPUs (AMD EPYC).", "Together these used 12 vCPU-hours."]}}